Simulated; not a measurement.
{"formula": "Ag3BiTe4", "space_group": "C2/m", "property": "surface energy and work function", "of": {"face": "(0 0 1)", "terminations": ["Te, with AgBi at 0.41 Å beneath it as cut", "Ag2Te2, with Te at 1.77 Å beneath it as cut"]}, "method": {"name": "r²SCAN+rVV10 on a slab", "program": "dft", "known_error": "In our r²SCAN tests, work functions were 0.2 eV too low on average and up to 0.7 (37 faces of 16 crystals), and five elements' mean surface energies within 21% of measurement; compounds' are untested."}, "notes": ["The surface stress is rough: in our test on one face of a metal, it went from 0.8 to 1.9 N/m with the mesh and the thickness.", "The cut breaks 12.1 Ag–Te (2.76 to 3.36 Å) and 4.0 Bi–Te (3.12 Å) bonds per nm², for the two new faces together.", "The slab's two sides differ, so its energy and stress are their means, and any pair of numbers is in the order of the terminations.", "The slab is bare and stoichiometric. A learned potential (PET-OMat) chose its cut and starting positions, from which r²SCAN+rVV10 relaxed it, with its middle held. A reconstruction may have been missed, and no other thickness was tried.", "The values leave out spin–orbit coupling."], "caution": "Some of these results are doubtful; see the notes after them.", "values": {"mean_surface_energy_J_per_m2": 0.54, "work_function_eV": [4.79, 5.29], "mean_tensile_surface_stress_averaged_over_directions_N_per_m": 0.1, "outer_atoms_move_out_from_slab_middle_A": [{"Te": 0.65}, {"Te": {"least": 0.23, "greatest": 0.63}, "Ag": {"least": -0.82, "greatest": -0.45}}]}, "structure": {"cell": {"a": 11.751, "b": 8.453, "c": 4.378, "beta": 89.91}, "sites": [["Ag", "2a", 0, 0, 0], ["Ag", "4f", 0.25, 0.25, 0.5], ["Bi", "2b", 0, 0.5, 0], ["Te", "4h", 0, 0.2375, 0.5], ["Te", "4i", 0.24, 0, 0.9053]], "relaxed_in": "r²SCAN+rVV10", "starting_structure": "a calculated one from the Alexandria database", "slab": {"atoms": 24, "thickness_A": 13.1, "surface_cell": {"a": 7.24, "b": 7.24, "gamma": 108.5}}}, "ground_state": {"method": "r²SCAN+rVV10", "program": "dft", "energy_above_hull_meV_per_atom": 42, "magnetic_order": "none"}, "notes_on_the_results": {"notes": ["Relaxing forms new Te–Te bonds of 2.80 Å.", "It moves Ag atoms by up to 2.4 Å, so the values are of a face that has rearranged, and may no longer end as it was cut.", "Another cut of this face gives 0.49 J/m², as the mean of its two sides.", "Another cut of this face gives 0.53 J/m²."]}, "run_times": {"this_property": ["The learned potential PET-OMat, first guess at the structure, which DFT may not use (8 atoms): 9 s on 4 vCPUs (Intel Xeon).", "The learned potential PET-OMat, screening and relaxations of candidate slabs, 3 runs (at most 112 atoms): from 96 s (1 face) to 3.8 min (13 faces) on 16 vCPUs, summing to 7.2 min.", "r²SCAN+rVV10 relaxation in a fixed cell (32 atoms, 25 k-points, cell with vacuum, 6 steps): 6 s on one H100 GPU.", "r²SCAN+rVV10 relaxation in a fixed cell (48 atoms, 15 k-points, cell with vacuum, 8 steps): 3.2 min on 16 vCPUs (AMD EPYC).", "r²SCAN+rVV10 single point, 5 runs: from 23 s (8 atoms, 1,092 k-points) to 2.1 min (48 atoms, 32 k-points, cell with vacuum) on 16 vCPUs (AMD EPYC), summing to 5.9 min.", "r²SCAN+rVV10 relaxation in a fixed cell, 4 runs (cell with vacuum): from 59 s (24 atoms, 45 k-points, 5 steps) to 2.4 min (48 atoms, 20 k-points, 6 steps) on 16 vCPUs (AMD EPYC), summing to 6.6 min.", "r²SCAN+rVV10 single point, 6 runs: from 25 s (8 atoms, 960 k-points) to 79 s (48 atoms, 35 k-points, cell with vacuum) on 16 vCPUs (AMD EPYC), summing to 5.5 min.", "Together these used 7.6 vCPU-hours and 6 s of an H100.", "These runs were for 6 cuts of its faces together."]}}